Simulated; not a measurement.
{"formula": "Sn2SeS3", "space_group": "P-1", "property": "effective masses", "method": {"name": "r²SCAN+rVV10 without spin–orbit coupling or phonons, as the bare bands' conductivity masses, averaged over each edge's carriers at 300 K", "program": "The DFT code and BoltzTraP2 26.3.1", "known_error": "In our tests against HSE06 with spin–orbit coupling, r²SCAN's mean masses were 8% off for the electrons of 12 semiconductors and 13% off for the holes of nine, which were mostly too light."}, "notes": ["A carrier's mass is the harmonic mean over directions.", "The distance to the next band is the least at one k-point, among the states within 0.1 eV of the edge.", "Spin–orbit coupling on its heavy atoms can change the masses markedly.", "Coordinates of k are in the reciprocal axes of the conventional cell."], "caution": "The crystal's structure or ground state is in some doubt; see the notes after the results.", "structure": {"cell": {"a": 6.5, "b": 7.401, "c": 7.402, "alpha": 60.02, "beta": 89.59, "gamma": 73.06}, "sites": [["Sn", "2i", 0.0007, 0.2488, 0.0018], ["Sn", "2i", -0.001, 0.2479, 0.5], ["Se", "2i", 0.2623, 0.4941, 0.3756], ["S", "2i", 0.2363, 0.0038, 0.8712], ["S", "2i", 0.2366, 0.5037, 0.872], ["S", "2i", 0.2374, 0.0038, 0.3722]], "relaxed_in": "r²SCAN+rVV10", "starting_structure": "a calculated one from the Open Quantum Materials Database"}, "values": {"electron_mass_mₑ": 0.4, "electron_masses_by_direction_mₑ": {"along [01−1]": 0.31, "at 8° from [011]": 0.38, "at 8° from the normal to the bc plane": 0.59}, "electron_mass_within_layers_mₑ": 0.34, "electron_density_of_states_mass_mₑ": 0.65, "effective_density_of_conduction_states_at_300_K_per_cm3": 1.3e+19, "conduction_bottom_at": "zone-boundary point k = (0.5, 0, 0)", "distance_to_the_next_conduction_band_eV": 0.0, "hole_mass_mₑ": 1.6, "hole_masses_by_direction_mₑ": {"at 19° from a": 1.3, "at 13° from [1−10]": 1.8, "at 4° from the normal to the ab plane": 1.9}, "hole_mass_within_layers_mₑ": 1.8, "hole_density_of_states_mass_mₑ": 4.5, "effective_density_of_valence_states_at_300_K_per_cm3": 2.4e+20, "valence_top_at": "near k = (0.09, −0.31, 0.26)", "distance_to_the_next_valence_band_eV": 0.04}, "ground_state": {"method": "r²SCAN+rVV10", "program": "dft", "energy_above_hull_meV_per_atom": 8, "magnetic_order": "none"}, "notes_on_the_results": {"notes": ["The valence band comes within 0.02 eV of its top at a point near k = (0.1, 0.38, −0.28) too.", "The remaining notes are on the crystal's structure and ground state.", "At its size, the gap in r²SCAN+rVV10 is typically 20 to 40% too narrow, by our tests, and can be under half the real one."]}, "run_times": {"this_property": ["r²SCAN+rVV10 single point with band energies, 5 runs (12 atoms, 36 k-points): from 10 s (bands at 106 k-points) to 24 s (bands at 320 k-points) on 16 vCPUs (AMD EPYC), summing to 83 s.", "r²SCAN+rVV10 single point with band energies (12 atoms, 36 k-points, bands at 1 k-point): 13 s on 4 vCPUs (AMD EPYC).", "BoltzTraP2, band interpolation and Boltzmann transport (12 atoms, 9 bands, 625 irreducible k-points): 13 s on 4 vCPUs (AMD EPYC).", "Together these used 24 vCPU-minutes."]}}